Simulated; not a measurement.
{"formula": "Rb3Np2PuSe6", "space_group": "C2/m", "property": "electric field gradients and quadrupole couplings", "method": {"name": "r²SCAN+rVV10", "program": "dft", "known_error": "In our tests on 74 crystals, none a known magnet or with a U, 83 quadrupole couplings lay typically 10% from the measured ones, but small ones can be far off, and in four salts with nearly degenerate d orbitals Fe's Mössbauer splittings were mostly 1.6 to 3 times too large."}, "notes": ["The gradients are for atoms at rest. Vzz is the tensor's principal value of largest size. A coupling is the size of eQVzz/h, for the isotope's tabulated quadrupole moment Q (Stone, IAEA, INDC(NDS)-0833, 2021). A site's number counts its element's sites in the structure's order.", "Spin–orbit coupling is left out, which can move the gradients at and beside Np and Pu. In our tests it moved some heavy elements' by next to nothing, and Bi's in Bi₂Se₃ by over half.", "The gradients are those of the magnetic state, whose order, uneven filling of the orbitals or slight distortion can give a site a gradient or an asymmetry that the structure's symmetry forbids. Where it makes a site's atoms differ, the largest is given. An NQR line leaves out the hyperfine field of that order, which would split it.", "The remaining notes are on the crystal's structure and ground state.", "A partly filled 5f shell has several states in r²SCAN, and a calculation can end in one that is up to 0.1 eV per atom above the lowest, with another gap and another ranking of the magnetic orders.", "The ground state's moments on neptunium and plutonium are the spins alone, without the orbital moments that spin–orbit coupling brings. The real moments on neptunium and plutonium, and their order, may be quite different, or they may vanish.", "r²SCAN puts the filled 5f levels of neptunium and plutonium too high and the empty ones too low, so the real gap may be much wider than r²SCAN's.", "r²SCAN+rVV10 can choose the wrong magnetic order, or give one to a crystal that really has none."], "values": {"sites": {"Rb1": {"Vzz_1e21_V_per_m2": -4.41, "asymmetry": 0.02, "Vzz_axis": "at 47° to its shortest bond (to Se)", "isotope": "87Rb", "quadrupole_coupling_size_MHz": 14.3, "highest_NQR_line_MHz": 7.13}, "Rb2": {"Vzz_1e21_V_per_m2": -4.57, "asymmetry": 0.02, "Vzz_axis": "at 47° to its shortest bond (to Se)", "isotope": "87Rb", "quadrupole_coupling_size_MHz": 14.8, "highest_NQR_line_MHz": 7.38}, "Np": {"Vzz_1e21_V_per_m2": null}, "Pu": {"Vzz_1e21_V_per_m2": null}, "Se1": {"Vzz_1e21_V_per_m2": 0.73, "asymmetry": 0.71}, "Se2": {"Vzz_1e21_V_per_m2": 0.76, "asymmetry": 0.6}}}, "structure": {"cell": {"a": 7.487, "b": 12.996, "c": 8.263, "beta": 107.54}, "sites": [["Rb", "2a", 0, 0, 0], ["Rb", "4g", 0, 0.3334, 0], ["Np", "4h", 0, 0.1669, 0.5], ["Pu", "2d", 0, 0.5, 0.5], ["Se", "4i", 0.2357, 0, 0.7014], ["Se", "8j", 0.233, 0.3331, 0.7007]], "relaxed_in": "r²SCAN+rVV10", "starting_structure": "a calculated one from the Alexandria database"}, "ground_state": {"method": "r²SCAN+rVV10", "program": "dft", "energy_above_hull_meV_per_atom": 0, "magnetic_order": "ferromagnetic"}, "notes_on_the_results": {"notes": ["In 10²¹ V/m², Vzz comes out as +10.2 (asymmetry 0.44) at Np and +12.4 (asymmetry 0.23) at Pu. That isn't given as a value, since the f shell may be partly filled, and this calculation can't be relied on for which of its orbitals are filled."]}, "run_times": {"this_property": ["r²SCAN+rVV10 single point with electric field gradients (12 atoms, 128 k-points, spin-polarised): 2.3 min on 16 vCPUs (Intel Xeon)."]}}